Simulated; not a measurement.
{"formula": "Fe5O(PO4)3", "space_group": "P2_1/m", "property": "orbital make-up of the electronic states", "method": {"name": "r²SCAN+U (U = 2.5 eV on Fe), with Löwdin's projections of the states", "program": "our DFT code", "known_error": "In our tests on eleven compounds of Cr to Ni, VASP's U, which acts on other orbitals than our DFT code's, gave the d states 1 to 9 points more of the valence edge, in one made the lowest empty state another band's, and moved the d states' centre up by up to 0.4 eV and the anion's p down by up to 0.6 in the five where those were compared, while another choice of orbitals often changes a share by 10 to 60% of itself."}, "notes": ["Our DFT code projects the states on free atoms' orbitals, made orthogonal by Löwdin's method, and our own script averages over energy, so counts and shares are approximate.", "A shell's centre is the mean energy of the middle 80% of its filled states, over all its element's atoms, and its marks are the means around their 10% and 90% points. Its count includes its share of the bonds, so a formally empty shell has one too.", "What a shell has below the lowest energy that is counted, as in the 2s bands of N, O and F, is left out, so its count can be short.", "Energies are from the valence-band top, and states are counted down to −12 eV. A shell may have gaps between its marks, so its centre is a mean and needn't be a level. Weight in a distant band can pull a mark far out, and the centre too.", "The U lowers the filled states of the shell that it acts on and raises the empty ones, so these figures depend on its size.", "The shares of the highest filled and the lowest empty state are means over any states that are degenerate with them. Those within 0.3 eV can differ, since a flatter band nearby can outweigh that state.", "The rest of the states lies in shells that aren't named, such as most elements' outer s, or in no orbital, as between the atoms. Most metals' empty p shells aren't projected on, so their neighbours' counts and shares take in part of that weight.", "The remaining notes are on the crystal's structure and ground state.", "In our tests on oxides, the gap in r²SCAN with a U missed measured ones by 0.5 eV on average, and was about as often too wide as too narrow.", "r²SCAN+U can choose the wrong magnetic order, or give one to a crystal that really has none."], "caution": "The crystal's structure or ground state is in some doubt; see the notes after the results.", "values": {"filled_shells": {"Fe 3d": {"electrons_per_atom": 6.1, "centre_eV": -4.07, "lower_mark_eV": -7.9, "upper_mark_eV": -0.7}, "P 3p": {"electrons_per_atom": 1.0, "centre_eV": -6.86, "lower_mark_eV": -8.3, "upper_mark_eV": -3.7}, "O 2p": {"electrons_per_atom": 5.1, "centre_eV": -4.64, "lower_mark_eV": -8.2, "upper_mark_eV": -2.0}}, "shares_within_0.3_eV_of_the_valence_band_top_percent": {"Fe 3d": 90, "O 2p": 8, "the rest": 2}, "shares_within_0.3_eV_of_the_conduction_band_bottom_percent": {"Fe 3d": 87, "O 2p": 10, "P 3p": 1, "the rest": 2}, "shares_of_the_highest_filled_state_percent": {"Fe 3d": 88, "O 2p": 9, "the rest": 2}, "shares_of_the_lowest_empty_state_percent": {"Fe 3d": 88, "O 2p": 9, "P 3p": 1, "the rest": 2}}, "structure": {"cell": {"a": 8.51, "b": 6.219, "c": 9.781, "beta": 95.27}, "sites": [["Fe", "2e", 0.0872, 0.25, 0.1197], ["Fe", "2e", 0.2669, 0.25, 0.5635], ["Fe", "2e", 0.3459, 0.25, 0.9145], ["Fe", "4f", 0.393, 0.0024, 0.2338], ["P", "2e", 0.6142, 0.25, 0.4839], ["P", "2e", 0.684, 0.25, 0.0839], ["P", "2e", 0.9814, 0.25, 0.7849], ["O", "2e", 0.0749, 0.25, 0.6621], ["O", "2e", 0.0982, 0.25, 0.9181], ["O", "2e", 0.3128, 0.25, 0.1183], ["O", "2e", 0.4597, 0.25, 0.386], ["O", "2e", 0.552, 0.25, 0.6341], ["O", "2e", 0.6158, 0.25, 0.9309], ["O", "2e", 0.8632, 0.25, 0.0971], ["O", "4f", 0.123, 0.5444, 0.2098], ["O", "4f", 0.2883, 0.5511, 0.53], ["O", "4f", 0.3773, 0.5479, 0.8467]], "relaxed_in": "r²SCAN+U (U = 2.5 eV on Fe)", "starting_structure": "a calculated one from the Materials Project"}, "ground_state": {"method": "r²SCAN+U", "program": "our DFT code", "energy_above_hull_meV_per_atom": 51, "magnetic_order": "antiferromagnetic"}, "notes_on_the_results": {"notes": ["The remaining notes are on the crystal's structure and ground state.", "The electrons with a U may settle in several states, and this is the lowest that a search found in this cell."]}, "run_times": {"this_property": ["Our DFT code, r²SCAN+U single point with density of states (84 atoms, 3×3×3 k-mesh, 252-point k-mesh for the density of states, spin-polarised): 37 min on 16 vCPUs (AMD EPYC)."]}}